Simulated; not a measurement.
{"formula": "Cu4ZnGe", "space_group": "Cmcm", "property": "relaxed structure and formation energy", "method": {"name": "r²SCAN", "program": "dft", "known_error": "On alloys and other crystals with few anions or none in our tests, it missed measured formation enthalpies by 0.05 eV per atom and volumes by 1.5% on average. Its competing phases and elements may have used any of our builds. Put on one zero, their energies agreed within 0.13 meV per atom in nine of ten, but about one magnetic run in fifty ended in another state."}, "notes": ["A learned potential took the relaxation's first steps, and DFT finished it. No distortion of lower symmetry was looked for, except any that an order of spins or orbitals brings, so the crystal may be unstable against one.", "The hull is built from a list of measured and predicted phases of these elements, in the same method. Most of those were relaxed by a learned potential and then loosely by DFT, which in a few left the potential's cell as it was.", "In our tests the cohesive energies of 22 transition metals missed by 0.4 eV per atom on average, and a compound carries its elements' errors in proportion.", "The states at the Fermi level are averaged over about 0.1 eV.", "A label such as Cu1 counts that element's sites, in the structure's order.", "The formation energy is relative to fcc Cu, hcp Zn and diamond Ge.", "Our list of phases has no other structure of this formula, so none was compared."], "structure": {"cell": {"a": 3.697, "b": 17.212, "c": 4.993}, "sites": [["Cu", "4a", 0, 0, 0], ["Cu", "4c", 0, 0.4246, 0.25], ["Cu", "8f", 0, 0.1492, 0.5037], ["Zn", "4c", 0, 0.2733, 0.25], ["Ge", "4c", 0, 0.5818, 0.25]], "relaxed_in": "r²SCAN", "before_relaxation": {"source": "a calculated one from the Alexandria database", "space_group": "Cmcm", "cell": {"a": 3.813, "b": 17.398, "c": 5.002}, "sites": [["Cu", "4a", 0, 0, 0], ["Cu", "4c", 0, 0.4252, 0.25], ["Cu", "8f", 0, 0.1488, 0.5039], ["Zn", "4c", 0, 0.2738, 0.25], ["Ge", "4c", 0, 0.5834, 0.25]]}}, "values": {"formation_energy_eV_per_atom": 0.052, "energy_above_hull_meV_per_atom": 102, "cohesive_energy_eV_per_atom": 3.44, "band_gap_eV": 0.0, "states_at_fermi_level_per_eV_per_atom": 0.35, "unenhanced_sommerfeld_coefficient_mJ_per_K2_per_mol_of_atoms": 0.83, "density_g_per_cm3": 8.2, "volume_Å3_per_atom": 13.24, "magnetic_order": "none", "dimensions_of_bonding": 3, "is_polar": false, "nearest_neighbours_Å": {"Cu–Cu": 2.46, "Cu–Zn": 2.48, "Cu–Ge": 2.5}, "neighbours": {"Cu1": "8 Cu (2 at 2.50, 2 at 2.57 and 4 at 2.58 Å) and 4 Ge at 2.64 Å [cuboctahedron]", "Cu2": "3 Ge (2 at 2.50 and 1 at 2.71 Å), 8 Cu (4 at 2.56 and 4 at 2.58 Å) and 1 Zn at 2.60 Å [cuboctahedron]", "Cu3": "5 Cu at 2.46 to 2.57 Å, 3 Zn (1 at 2.48 and 2 at 2.59 Å) and 2 Ge at 2.52 Å", "Zn": "7 Cu (2 at 2.48, 4 at 2.59 and 1 at 2.60 Å) and 4 Zn at 3.21 Å", "Ge": "11 Cu at 2.50 to 2.71 Å"}, "shortest_distances_of_other_pairs_Å": {"Zn–Ge": 3.53, "Ge–Ge": 3.7}, "lowest_mixture_of_other_formulas": [{"formula": "Cu3Zn", "space_group": "Pm-3m", "share_of_atoms": 0.667, "formation_energy_eV_per_atom": -0.076, "structure_is_by_analogy": true}, {"formula": "Cu", "share_of_atoms": 0.167}, {"formula": "Ge", "share_of_atoms": 0.167}], "energy_above_that_mixture_meV_per_atom": 102}, "notes_on_the_results": {"notes": ["No lower state came from starting with parallel spins."]}, "run_times": {"relaxation_and_ground_state": ["The learned potential PET-MAD, first guess at the structure, which DFT may not use (12 atoms): 10 s on 4 vCPUs (AMD EPYC).", "r²SCAN single point, 5 runs (12 atoms): from 13 s (200 k-points, light settings) to 26 s (560 k-points) on 4 vCPUs (AMD EPYC), summing to 85 s.", "r²SCAN relaxation, 2 runs (12 atoms): 17 s (280 k-points, 6 steps) and 19 s (560 k-points, 5 steps) on 16 vCPUs (Intel Xeon).", "r²SCAN single point with band energies (12 atoms, 336 k-points, bands at 239 k-points): 16 s on 16 vCPUs (Intel Xeon).", "Together these used 20 vCPU-minutes."]}}